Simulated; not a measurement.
{"formula": "Na2UF6", "space_group": "P-3", "property": "surface energy and band edges", "of": {"face": "(0 0 0 1)", "termination": "half a plane of Na, with Na at 0.90 Å and 3 F at 1.03 Å beneath it as cut"}, "method": {"name": "r²SCAN+U (U = 1 eV on uranium) on a slab", "program": "dft"}, "notes": ["The cut leaves half of one plane on each side, and a face that ends in a whole plane can have very different values.", "The cut breaks 28.1 Na–F (2.35 to 2.51 Å) bonds per nm², for the two new faces together.", "In the slab, the orbitals that have a U started from the crystal's own filling. The free atoms were slightly shaken. The outer ions' other fillings weren't searched, and one may lie lower.", "The slab is bare and stoichiometric. A learned potential (PET-OMat) chose its cut and starting positions, from which r²SCAN+U relaxed it, with its middle held.", "The values leave out spin–orbit coupling.", "The remaining notes are on the crystal's structure and ground state.", "The ground state's moments on uranium are the spins alone, without the orbital moments that spin–orbit coupling brings. The real moments on uranium, and their order, may be quite different, or they may vanish.", "In our tests on UO₂, CeO₂ and CeF₃, the gap in r²SCAN+U was about 1 to 3 eV too narrow (against the measured gaps in Chen and Kaltsoyannis, J. Phys. Chem. C 126, 11426, 2022; Lukens et al., Chemical Science, 2023; and Itoh et al., Journal of Luminescence, 2009).", "With spin–orbit coupling a gap in r²SCAN+U is usually too narrow, so it needn't be nearer the real one than the gap without.", "r²SCAN+U can choose the wrong magnetic order, or give one to a crystal that really has none."], "caution": "Some of these results are doubtful; see the notes after them.", "values": {"surface_energy_J_per_m2": null, "ionisation_energy_eV": null, "electron_affinity_eV": null}, "structure": {"cell": {"a": 6.085, "c": 7.165}, "sites": [["Na", "1a", 0, 0, 0], ["Na", "1b", 0, 0, 0.5], ["Na", "2d", "1/3", "2/3", 0.1255], ["U", "2d", "1/3", "2/3", 0.6428], ["F", "6g", 0.0841, 0.3917, 0.393], ["F", "6g", 0.0925, 0.384, 0.8559]], "relaxed_in": "r²SCAN+U (U = 1 eV on uranium)", "starting_structure": "a measured one from the Crystallography Open Database", "slab": {"atoms": 72, "thickness_A": 14.3, "surface_cell": {"a": 6.09, "b": 10.54, "gamma": 90.0}}}, "ground_state": {"method": "r²SCAN+U", "program": "dft", "energy_above_hull_meV_per_atom": 0, "magnetic_order": "antiferromagnetic", "kind_of_order_is_decided_in_this_method": false}, "notes_on_the_results": {"notes": ["More than 3.5 Å below the face, neighbouring atoms move 1.4 Å against each other as the slab relaxes, so it may no longer be a piece of this crystal. So its figures are unreliable, and none is given as a value.", "The remaining notes are on the crystal's structure and ground state.", "The crystal's relaxation began in space group P3 with 18 atoms in the primitive cell, and ended within 0.03 Å of the higher symmetry of space group P-3.", "The magnetic order is undecided, since the lowest states are too close to rank with confidence.", "The gap depends on the order: in r²SCAN+U and on the same k-points, another state, with a net moment of 2.0 μB per formula unit, has a gap that is 0.14 eV narrower."], "on_the_method": {"known_error": "None applies, since it gives no value."}}, "run_times": {"this_property": ["The learned potential PET-OMat, first guess at the structure, which DFT may not use (18 atoms): 8 s on 4 vCPUs (AMD EPYC).", "The learned potential PET-OMat, screening and relaxations of candidate slabs, 4 runs: from 2.5 min (at most 96 atoms, 1 face) to 7.6 min (at most 96 atoms, 12 faces) on 16 vCPUs (AMD EPYC), summing to 19 min.", "r²SCAN+U single point, with its SCF unconverged (54 atoms, 16 k-points, spin-polarised, cell with vacuum): 17 min on 16 vCPUs (AMD EPYC).", "r²SCAN+U single point, 11 runs (spin-polarised): from 69 s (36 atoms, 32 k-points) to 2.3 h (54 atoms, 16 k-points, cell with vacuum) on 16 vCPUs (AMD EPYC), summing to 3.1 h.", "r²SCAN+U single point, 2 runs (18 atoms, spin-polarised): 40 s (4×4×4 k-mesh) and 73 s (48 k-points) on 4 vCPUs (AMD EPYC).", "r²SCAN+U single point (54 atoms, 81 k-points, spin-polarised, cell with vacuum): 20 min on 32 vCPUs (AMD EPYC).", "r²SCAN+U relaxation in a fixed cell, 8 runs (spin-polarised): from 2.5 min (18 atoms, 48 k-points, 5 steps) to 2.3 h (108 atoms, 6 k-points, cell with vacuum, 15 steps) on 16 vCPUs (AMD EPYC), summing to 6.0 h.", "r²SCAN+U single point with band energies, 2 runs (108 atoms, 6 k-points, bands at 17 k-points, spin-polarised, cell with vacuum): 30 to 31 min each on 16 vCPUs (AMD EPYC).", "r²SCAN+U single point with band energies (18 atoms, 36 k-points, bands at 1 k-point, spin-polarised): 32 s on 4 vCPUs (AMD EPYC).", "HSE06 single point with band energies, 2 runs (18 atoms, 36 k-points, bands at 3 k-points, spin-polarised): 2.0 to 2.7 min each on 16 vCPUs (AMD EPYC).", "PBEsol+U single point, 2 runs (18 atoms, 12 k-points, spin-polarised): 8 to 9 s each on 4 vCPUs (AMD EPYC).", "PBEsol+U search for the lowest filling of the orbitals (18 atoms, 12 k-points, spin-polarised, light settings): 37 s on 4 vCPUs (AMD EPYC).", "HSE06 single point (72 atoms, 2 k-points, spin-polarised, cell with vacuum): 73 min on 16 vCPUs (AMD EPYC).", "HSE06 single point (72 atoms, 4 k-points, spin-polarised, cell with vacuum): 4.0 h on 32 vCPUs (AMD EPYC).", "Together these used 330 vCPU-hours.", "These runs were for 4 cuts of its faces together."]}}